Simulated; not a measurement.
{"material": "PbTiO₃/Ba₀.₅Sr₀.₅Sn₀.₂₅Ti₀.₇₅O₃ on Ba₀.₅Sr₀.₅Sn₀.₂₅Ti₀.₇₅O₃(001)", "family": "junctions of perovskite oxides", "design": {"substrate": "Ba0.5Sr0.5Sn0.25Ti0.75O3", "face": "001", "first": "PbTiO3", "second": "Ba0.5Sr0.5Sn0.25Ti0.75O3"}, "junction": "PbTiO₃/Ba₀.₅Sr₀.₅Sn₀.₂₅Ti₀.₇₅O₃ on Ba₀.₅Sr₀.₅Sn₀.₂₅Ti₀.₇₅O₃(001)", "structure": "perovskite", "substrate": "Ba₀.₅Sr₀.₅Sn₀.₂₅Ti₀.₇₅O₃", "face": "(001)", "method": {"program": "dft", "version": "0.2.0 for most permittivities and relaxations of superlattices", "settings": "PAW at 520 eV. Each layer is relaxed in r²SCAN as a strained bulk crystal. Its band edges are those of a dielectric-dependent hybrid, which is PBE0 with its share of exact exchange set once to the inverse of the layer's electronic permittivity in r²SCAN. r²SCAN adds the shifts from a finer k-mesh and from spin–orbit coupling. The potentials at the atoms of an r²SCAN superlattice line up the two layers, whose middles are held while the interfaces relax, and the barriers are the mean of its two interfaces'."}, "check_against_measurements": {"summary": "The barrier for holes was compared with five measured junctions (Schafranek et al., 2011; Treske et al., 2015; Baniecki et al., 2017; Kim et al., 2019; Hoffmann et al., 2026), which are too few for a verdict. Two of the five are photoemission values that their authors think 0.3 and 0.4 eV too small, and two more junctions were left out since laboratories disagree. Its mean error was 0.58 eV in a value, more than the measured values' mean size of 0.34 eV, and 0.43 eV in a change between two junctions, which beats predicting no change (0.73 eV) only through one of the five. Two barriers calculated as 1.1 eV were measured as 0.16 and 0.30 eV, and one calculated as −0.54 eV as 0.15 eV. HSE06, which hadn't been chosen beforehand, did better on the same five, with 0.37 eV in a value and 0.16 eV in a change. The barrier for electrons did worse than predicting no change, with a mean error of 1.2 eV on six junctions, whose values were derived from valence offsets and gaps, or from tunnelling fits that their authors call underestimates (Kim et al., 2017 and 2019; Cho et al., 2021). Alloys and the gaps are unchecked.", "properties": {"barrier for holes": {"bar": "missed, with too few cases, an error in a change of 0.43 eV, against a bar of 0.35 and 0.73 for predicting no change, and an error in a value of 0.58 eV, against a bar of 0.17", "least_change_taken_as_resolved": "0.75 eV"}}, "failed": {"barrier for electrons": "an error in a change of 0.83 eV, against a bar of 0.13 and 0.27 for predicting no change"}}, "warnings": "An alloy is one small ordered cell, the interfaces are undoped, and the atoms don't vibrate. Whether a layer could be grown, or would relax its strain, separate or take another structure, is untested. Each bulk layer keeps a centre of inversion, so a ferroelectric is calculated unpolarised. The superlattice's free planes can polarise. In five junctions with a titanate, barring their moves in the plane changed the r²SCAN line-up by up to 0.05 eV. Relaxed in the DFT code's r²SCAN, eleven alloys' lattice constants lay from 0.1% below to 0.8% above the interpolated ones, so an alloy's strains can be out by that much. Two B cations in equal amounts are in rock-salt order, whose gap may be far from a random alloy's. The layers share an AO plane at one interface and a BO₂ plane at the other, and the barriers are the mean of the two. Those planes leave no charge even where the cations' valences differ, so any electron gas is left out.", "definitions": "The barrier for electrons is the second layer's conduction edge less the first's, and that for holes is the first's valence edge less the second's. Of the four methods, the last is the result, and the only one that the check against measurements speaks of. The substrate only sets the lattice in the plane. Strain is positive under tension, against a lattice that in an alloy is interpolated linearly between calculated ones.", "barriers_from_the_first_layer_into_the_second_eV": {"r²SCAN": {"electrons": -0.06, "holes": 0.576}, "HSE06": {"electrons": -0.118, "holes": 0.909}, "dielectric-dependent hybrid": {"electrons": 0.092, "holes": 1.095}, "that hybrid with spin–orbit coupling": {"electrons": 0.127, "holes": 1.085}}, "calculated_alignment": "straddling (type I)", "layers": [{"material": "PbTiO₃", "is_an_ordered_model_of_an_alloy": false, "strains_along_the_cell_vectors_in_the_plane_percent": [1.28, 1.28], "principal_strains_in_the_plane_percent": [1.28, 1.28], "strain_along_the_growth_percent": -1.09, "mean_bonds_A": {"Ti–O": 1.981}, "mean_B_O_B_angles_degrees": {"in the plane": 173.7, "across the plane": 171.5}, "electronic_permittivity_r2scan": 7.61, "share_of_exact_exchange": 0.131, "orbitals_of_the_edges_r2scan": {"valence": {"O 2p": 0.739, "Pb 6s": 0.259}, "conduction": {"Ti 3d": 0.998}}, "gap_eV": {"r²SCAN": 1.775, "HSE06": 2.592, "dielectric-dependent hybrid": 2.406, "that hybrid with spin–orbit coupling": 2.377}, "structure_before_relaxing_A": {"symbols": ["O", "O", "O", "O", "O", "O", "O", "O", "O", "O", "O", "O", "Ti", "Ti", "Ti", "Ti", "Pb", "Pb", "Pb", "Pb"], "cell": [[5.635, 0.0, 0.0], [0.0, 5.635, 0.0], [0.0, 0.0, 7.80936]], "positions": [[1.267875, 1.549625, -0.195226], [4.085375, 1.267875, 0.195226], [1.549625, 4.367125, -0.195226], [4.367125, 4.085375, 0.195226], [0.281761, 0.0, 1.95234], [2.535739, 2.8175, 1.95234], [1.267875, 1.549625, 4.099906], [4.085375, 1.267875, 3.709454], [1.549625, 4.367125, 4.099906], [4.367125, 4.085375, 3.709454], [-0.281761, 0.0, 5.85702], [3.099261, 2.8175, 5.85702], [0.0, 0.0, 0.0], [2.8175, 2.8175, 0.0], [0.0, 0.0, 3.90468], [2.8175, 2.8175, 3.90468], [2.8175, 0.0, 1.95234], [0.0, 2.8175, 1.95234], [2.8175, 0.0, 5.85702], [0.0, 2.8175, 5.85702]]}, "structure_after_relaxing_A": {"symbols": ["O", "O", "O", "O", "O", "O", "O", "O", "O", "O", "O", "O", "Ti", "Ti", "Ti", "Ti", "Pb", "Pb", "Pb", "Pb"], "cell": [[5.635, 0.0, 0.0], [0.0, 5.635, 0.0], [0.0, 0.0, 7.783222]], "positions": [[1.408302, 1.409171, 7.673897], [4.225802, 1.408329, 0.109325], [1.409198, 4.226671, 7.673897], [4.226698, 4.225829, 0.109325], [0.144047, -0.000244, 1.945806], [2.673453, 2.817256, 1.945806], [1.408302, 1.409171, 4.000937], [4.225802, 1.408329, 3.782286], [1.409198, 4.226671, 4.000937], [4.226698, 4.225829, 3.782286], [5.490953, 0.000244, 5.837417], [2.961547, 2.817744, 5.837417], [0.0, -0.0, -0.0], [2.8175, 2.8175, -0.0], [0.0, -0.0, 3.891611], [2.8175, 2.8175, 3.891611], [2.834953, 0.000562, 1.945806], [-0.017453, 2.818062, 1.945806], [2.800047, -0.000562, 5.837417], [0.017453, 2.816938, 5.837417]]}}, {"material": "Ba₀.₅Sr₀.₅Sn₀.₂₅Ti₀.₇₅O₃", "is_an_ordered_model_of_an_alloy": true, "strains_along_the_cell_vectors_in_the_plane_percent": [0.0, 0.0], "principal_strains_in_the_plane_percent": [0.0, 0.0], "strain_along_the_growth_percent": 0.1, "mean_bonds_A": {"Sn–O": 2.045, "Ti–O": 1.976}, "mean_B_O_B_angles_degrees": {"in the plane": 178.2, "across the plane": 180.0}, "electronic_permittivity_r2scan": 5.21, "share_of_exact_exchange": 0.192, "orbitals_of_the_edges_r2scan": {"valence": {"O 2p": 0.997}, "conduction": {"Ti 3d": 0.999}}, "gap_eV": {"r²SCAN": 2.291, "HSE06": 3.383, "dielectric-dependent hybrid": 3.593, "that hybrid with spin–orbit coupling": 3.589}, "structure_before_relaxing_A": {"symbols": ["O", "O", "O", "O", "O", "O", "O", "O", "O", "O", "O", "O", "Sn", "Ti", "Ti", "Ti", "Ba", "Sr", "Ba", "Sr"], "cell": [[5.635, 0.0, 0.0], [0.0, 5.635, 0.0], [0.0, 0.0, 7.969]], "positions": [[1.267875, 1.549625, -0.199227], [4.085375, 1.267875, 0.199227], [1.549625, 4.367125, -0.199227], [4.367125, 4.085375, 0.199227], [0.281747, 0.0, 1.99225], [2.535753, 2.8175, 1.99225], [1.267875, 1.549625, 4.183727], [4.085375, 1.267875, 3.785273], [1.549625, 4.367125, 4.183727], [4.367125, 4.085375, 3.785273], [-0.281747, 0.0, 5.97675], [3.099247, 2.8175, 5.97675], [0.0, 0.0, 0.0], [2.8175, 2.8175, 0.0], [0.0, 0.0, 3.9845], [2.8175, 2.8175, 3.9845], [2.8175, 0.0, 1.99225], [0.0, 2.8175, 1.99225], [2.8175, 0.0, 5.97675], [0.0, 2.8175, 5.97675]]}, "structure_after_relaxing_A": {"symbols": ["O", "O", "O", "O", "O", "O", "O", "O", "O", "O", "O", "O", "Sn", "Ti", "Ti", "Ti", "Ba", "Sr", "Ba", "Sr"], "cell": [[5.635, 0.0, 0.0], [0.0, 5.635, 0.0], [-0.000228, 5.1e-05, 7.977059]], "positions": [[1.418827, 1.467239, 7.976992], [4.212403, 1.46379, 0.000186], [1.422369, 4.171261, 7.976873], [4.215945, 4.167812, 6.7e-05], [5.7e-05, -8e-05, 2.051719], [2.817185, 2.817578, 2.013675], [1.387883, 1.430887, 3.988645], [4.24746, 1.431434, 3.988366], [1.387312, 4.203617, 3.988693], [4.246889, 4.204164, 3.988415], [5.634715, 0.00013, 5.92534], [2.817587, 2.817473, 5.963384], [0.0, 0.0, 0.0], [2.8175, 2.8175, 0.0], [-0.000114, 2.5e-05, 3.98853], [2.817386, 2.817525, 3.98853], [2.817368, 6.4e-05, 2.023221], [-6.4e-05, 2.817445, 2.039019], [2.817404, -1.3e-05, 5.953838], [-0.000164, 2.817606, 5.93804]]}}], "superlattice": {"thicknesses_A": {"Ba₀.₅Sr₀.₅Sn₀.₂₅Ti₀.₇₅O₃": 21.9, "PbTiO₃": 25.3}, "atoms_held": [1, 3, 6, 8, 11, 14, 17, 20, 23, 26, 29, 31, 34, 36, 39, 42, 45, 48, 51, 53, 56, 59, 63, 66, 70, 73, 76, 79, 82, 85, 89, 92, 95, 98, 102, 105, 108, 111, 115, 118], "structure_before_relaxing_A": {"symbols": ["O", "O", "O", "O", "O", "O", "O", "O", "O", "O", "O", "O", "O", "O", "O", "O", "O", "O", "O", "O", "O", "O", "O", "O", "O", "O", "O", "O", "O", "O", "O", "O", "O", "Sn", "Sn", "Sn", "Ti", "Ti", "Ti", "Ti", "Ti", "Ti", "Ti", "Ti", "Ba", "Ba", "Ba", "Sr", "Sr", "Sr", "Ba", "Ba", "Sr", "Sr", "Sr", "O", "O", "O", "O", "O", "O", "O", "O", "O", "O", "O", "O", "O", "O", "O", "O", "O", "O", "O", "O", "O", "O", "O", "O", "O", "O", "O", "O", "O", "O", "O", "O", "O", "O", "O", "O", "O", "O", "O", "Ti", "Ti", "Ti", "Ti", "Ti", "Ti", "Ti", "Ti", "Ti", "Ti", "Ti", "Ti", "Ti", "Pb", "Pb", "Pb", "Pb", "Pb", "Pb", "Pb", "Pb", "Pb", "Pb", "Pb", "Pb", "Pb"], "cell": [[5.635, 0.0, 0.0], [0.0, 5.635, 0.0], [-0.000627, 0.00014, 47.232384]], "positions": [[1.418428, 1.467328, 47.232317], [1.418827, 1.467239, 7.976992], [1.418599, 1.46729, 15.954051], [4.212175, 1.463841, 7.977245], [4.211947, 1.463892, 15.954304], [1.42197, 4.17135, 47.232198], [1.422369, 4.171261, 7.976873], [1.422141, 4.171312, 15.953932], [4.215717, 4.167863, 7.977126], [4.215489, 4.167914, 15.954185], [5.7e-05, 5.63492, 2.051719], [5.634829, 5.634971, 10.028778], [5.634601, 5.635022, 18.005837], [2.817185, 2.817578, 2.013675], [2.816957, 2.817629, 9.990734], [2.816729, 2.81768, 17.967793], [1.387883, 1.430887, 3.988645], [1.387655, 1.430938, 11.965704], [1.387427, 1.430989, 19.942763], [4.24746, 1.431434, 3.988366], [4.247232, 1.431485, 11.965425], [4.247004, 1.431536, 19.942484], [1.387312, 4.203617, 3.988693], [1.387084, 4.203668, 11.965752], [1.386856, 4.203719, 19.942811], [4.246889, 4.204164, 3.988415], [4.246661, 4.204215, 11.965474], [4.246433, 4.204266, 19.942533], [5.634715, 0.00013, 5.92534], [5.634487, 0.000181, 13.902399], [2.817587, 2.817473, 5.963384], [2.817359, 2.817524, 13.940443], [2.817131, 2.817575, 21.917502], [0.0, 0.0, -0.0], [5.634772, 5.1e-05, 7.977059], [5.634544, 0.000102, 15.954118], [2.817272, 2.817551, 7.977059], [2.817044, 2.817602, 15.954118], [5.634886, 2.5e-05, 3.98853], [5.634658, 7.6e-05, 11.965589], [5.63443, 0.000127, 19.942648], [2.817386, 2.817525, 3.98853], [2.817158, 2.817576, 11.965589], [2.81693, 2.817627, 19.942648], [2.817368, 6.4e-05, 2.023221], [2.81714, 0.000115, 10.00028], [2.816912, 0.000166, 17.977339], [5.634936, 2.817445, 2.039019], [5.634708, 2.817496, 10.016078], [5.63448, 2.817547, 17.993137], [2.817404, 5.634987, 5.953838], [2.817176, 5.635038, 13.930897], [5.634836, 2.817606, 5.93804], [5.634608, 2.817657, 13.915099], [5.63438, 2.817708, 21.892158], [1.407675, 1.409311, 23.773392], [1.407675, 1.409311, 31.556614], [1.407675, 1.409311, 39.339836], [4.225175, 1.408469, 23.992042], [4.225175, 1.408469, 31.775264], [4.225175, 1.408469, 39.558486], [4.225802, 1.408329, 0.109325], [1.408571, 4.226811, 23.773392], [1.408571, 4.226811, 31.556614], [1.408571, 4.226811, 39.339836], [4.226071, 4.225969, 23.992042], [4.226071, 4.225969, 31.775264], [4.226071, 4.225969, 39.558486], [4.226698, 4.225829, 0.109325], [0.14342, 5.634896, 25.828523], [0.14342, 5.634896, 33.611745], [0.14342, 5.634896, 41.394967], [2.672826, 2.817396, 25.828523], [2.672826, 2.817396, 33.611745], [2.672826, 2.817396, 41.394967], [1.407675, 1.409311, 27.883654], [1.407675, 1.409311, 35.666876], [1.407675, 1.409311, 43.450098], [4.225175, 1.408469, 27.665003], [4.225175, 1.408469, 35.448225], [4.225175, 1.408469, 43.231447], [1.408571, 4.226811, 27.883654], [1.408571, 4.226811, 35.666876], [1.408571, 4.226811, 43.450098], [4.226071, 4.225969, 27.665003], [4.226071, 4.225969, 35.448225], [4.226071, 4.225969, 43.231447], [5.490326, 0.000384, 21.936912], [5.490326, 0.000384, 29.720134], [5.490326, 0.000384, 37.503356], [5.490326, 0.000384, 45.286578], [2.96092, 2.817884, 29.720134], [2.96092, 2.817884, 37.503356], [2.96092, 2.817884, 45.286578], [5.634373, 0.00014, 23.882717], [5.634373, 0.00014, 31.665939], [5.634373, 0.00014, 39.449161], [2.816873, 2.81764, 23.882717], [2.816873, 2.81764, 31.665939], [2.816873, 2.81764, 39.449161], [2.8175, 2.8175, -0.0], [5.634373, 0.00014, 27.774328], [5.634373, 0.00014, 35.55755], [5.634373, 0.00014, 43.340772], [2.816873, 2.81764, 27.774328], [2.816873, 2.81764, 35.55755], [2.816873, 2.81764, 43.340772], [2.834326, 0.000702, 25.828523], [2.834326, 0.000702, 33.611745], [2.834326, 0.000702, 41.394967], [5.61692, 2.818202, 25.828523], [5.61692, 2.818202, 33.611745], [5.61692, 2.818202, 41.394967], [2.79942, 5.634578, 21.936912], [2.79942, 5.634578, 29.720134], [2.79942, 5.634578, 37.503356], [2.79942, 5.634578, 45.286578], [0.016826, 2.817078, 29.720134], [0.016826, 2.817078, 37.503356], [0.016826, 2.817078, 45.286578]]}, "structure_after_relaxing_A": {"symbols": ["O", "O", "O", "O", "O", "O", "O", "O", "O", "O", "O", "O", "O", "O", "O", "O", "O", "O", "O", "O", "O", "O", "O", "O", "O", "O", "O", "O", "O", "O", "O", "O", "O", "Sn", "Sn", "Sn", "Ti", "Ti", "Ti", "Ti", "Ti", "Ti", "Ti", "Ti", "Ba", "Ba", "Ba", "Sr", "Sr", "Sr", "Ba", "Ba", "Sr", "Sr", "Sr", "O", "O", "O", "O", "O", "O", "O", "O", "O", "O", "O", "O", "O", "O", "O", "O", "O", "O", "O", "O", "O", "O", "O", "O", "O", "O", "O", "O", "O", "O", "O", "O", "O", "O", "O", "O", "O", "O", "O", "Ti", "Ti", "Ti", "Ti", "Ti", "Ti", "Ti", "Ti", "Ti", "Ti", "Ti", "Ti", "Ti", "Pb", "Pb", "Pb", "Pb", "Pb", "Pb", "Pb", "Pb", "Pb", "Pb", "Pb", "Pb", "Pb"], "cell": [[5.635, 0.0, 0.0], [0.0, 5.635, 0.0], [-0.000627, 0.00014, 47.232384]], "positions": [[1.358791, 1.505777, 47.294624], [1.418827, 1.467239, 7.976992], [1.423933, 1.462399, 15.946619], [4.212175, 1.463841, 7.977245], [4.216922, 1.470732, 15.950137], [1.42459, 4.179266, 47.291272], [1.422369, 4.171261, 7.976873], [1.416271, 4.163873, 15.952121], [4.215717, 4.167863, 7.977126], [4.208285, 4.17189, 15.952059], [-0.000956, 5.685112, 2.092508], [5.634829, 5.634971, 10.028778], [5.62034, 5.632947, 18.005251], [2.802033, 2.817711, 2.047646], [2.816957, 2.817629, 9.990734], [2.789554, 2.807626, 17.964818], [1.4048, 1.474025, 4.025822], [1.387655, 1.430938, 11.965704], [1.319887, 1.417287, 19.945913], [4.231199, 1.480918, 4.019672], [4.247232, 1.431485, 11.965425], [4.17758, 1.401997, 19.958391], [1.366217, 4.23749, 4.015386], [1.387084, 4.203668, 11.965752], [1.353303, 4.200971, 19.938998], [4.25128, 4.245191, 4.011903], [4.246661, 4.204215, 11.965474], [4.218983, 4.154297, 19.921155], [5.631215, 0.037453, 5.939154], [5.634487, 0.000181, 13.902399], [2.817707, 2.831842, 5.986743], [2.817359, 2.817524, 13.940443], [2.800379, 2.732932, 21.895766], [0.014532, -0.003007, 0.039506], [5.634772, 5.1e-05, 7.977059], [5.637449, 0.000303, 15.958739], [2.817272, 2.817551, 7.977059], [2.822354, 2.817577, 15.94184], [5.63441, -0.110101, 4.009465], [5.634658, 7.6e-05, 11.965589], [5.752177, 0.020881, 19.961199], [2.822585, 2.7209, 4.027388], [2.817158, 2.817576, 11.965589], [2.918905, 2.861524, 19.914603], [2.811395, -0.019672, 2.047991], [2.81714, 0.000115, 10.00028], [2.840444, 0.00926, 17.984248], [5.664231, 2.771106, 2.070858], [5.634708, 2.817496, 10.016078], [5.683142, 2.823256, 17.976731], [2.816246, 5.613915, 5.97442], [2.817176, 5.635038, 13.930897], [5.636785, 2.773851, 5.964924], [5.634608, 2.817657, 13.915099], [5.707696, 2.893686, 21.876169], [1.343056, 1.38055, 23.779494], [1.407675, 1.409311, 31.556614], [1.335182, 1.407163, 39.36014], [4.168521, 1.307193, 23.836835], [4.225175, 1.408469, 31.775264], [4.154642, 1.396488, 39.507528], [4.130834, 1.390981, 0.062715], [1.373554, 4.167744, 23.8149], [1.408571, 4.226811, 31.556614], [1.331787, 4.214657, 39.371052], [4.233494, 4.124526, 23.831329], [4.226071, 4.225969, 31.775264], [4.157234, 4.230194, 39.506229], [4.22408, 4.144399, 0.124411], [-0.006105, 5.532934, 25.796519], [0.14342, 5.634896, 33.611745], [-0.065212, 5.631589, 41.386686], [2.723762, 2.701468, 25.795157], [2.672826, 2.817396, 33.611745], [2.65023, 2.795206, 41.39084], [1.392468, 1.329758, 27.825394], [1.407675, 1.409311, 35.666876], [1.317171, 1.413928, 43.370788], [4.187243, 1.322396, 27.699847], [4.225175, 1.408469, 35.448225], [4.11717, 1.374321, 43.310011], [1.371067, 4.13485, 27.803955], [1.408571, 4.226811, 35.666876], [1.327175, 4.204408, 43.358449], [4.215166, 4.154775, 27.708786], [4.226071, 4.225969, 35.448225], [4.142975, 4.234315, 43.292004], [5.533937, -0.041672, 21.887914], [5.506739, -0.081133, 29.709911], [5.490326, 0.000384, 37.503356], [5.471142, -0.023661, 45.24505], [2.905667, 2.734185, 29.708272], [2.96092, 2.817884, 37.503356], [2.746421, 2.791719, 45.287008], [5.700626, 0.109238, 23.838286], [5.634373, 0.00014, 31.665939], [5.749456, 0.007139, 39.425161], [2.846543, 2.964428, 23.817755], [2.816873, 2.81764, 31.665939], [2.957883, 2.828684, 39.452999], [2.868385, 2.826787, 0.088674], [5.653048, 0.141328, 27.760976], [5.634373, 0.00014, 35.55755], [5.784563, 0.005402, 43.315979], [2.856134, 2.962514, 27.752668], [2.816873, 2.81764, 35.55755], [2.964525, 2.848263, 43.356054], [2.943471, 0.272346, 25.791665], [2.834326, 0.000702, 33.611745], [3.080989, 0.04757, 41.375956], [5.749677, 3.074877, 25.798198], [5.61692, 2.818202, 33.611745], [5.891733, 2.843207, 41.393298], [2.99036, 5.834087, 21.91209], [2.849569, 5.833845, 29.711779], [2.79942, 5.634578, 37.503356], [3.028058, 5.739567, 45.213332], [0.062782, 3.009113, 29.717624], [0.016826, 2.817078, 37.503356], [0.284603, 2.84416, 45.321265]]}}, "run_times": ["r²SCAN relaxation of a strained layer in the DFT code, 4 runs (20 atoms): 37 to 52 s each on 16 vCPUs (AMD EPYC, Intel Xeon).", "r²SCAN bands and permittivity of a strained layer in the DFT code, 2 runs (20 atoms): 145 to 163 s each on 16 vCPUs (Intel Xeon).", "r²SCAN, HSE06, dielectric-dependent hybrid and spin–orbit levels of a strained layer in the DFT code, 2 runs (20 atoms): 212 to 508 s each on 16 vCPUs (Intel Xeon).", "r²SCAN relaxation of the superlattice (120 atoms): 514 s on 16 vCPUs (Intel Xeon)."]}